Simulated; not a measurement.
{"formula": "Y3Pd3Ga8", "space_group": "Immm", "property": "electric field gradients and quadrupole couplings", "method": {"name": "r²SCAN", "program": "our DFT code", "known_error": "In our tests on 74 crystals, 83 quadrupole couplings of various elements lay typically 10% from the measured ones, and within 25% four times in five, though small ones can be far off."}, "notes": ["The gradients are for atoms at rest. Vzz is the tensor's principal value of largest size. A coupling is the size of eQVzz/h, for the isotope's tabulated quadrupole moment Q (Stone, IAEA, INDC(NDS)-0833, 2021). A site's number counts its element's sites in the structure's order."], "caution": "Some of these results are doubtful; see the notes after them.", "values": {"sites": {"Y1": {"Vzz_1e21_V_per_m2": -1.79, "asymmetry": 0.17}, "Y2": {"Vzz_1e21_V_per_m2": -4.32, "asymmetry": 0.97}, "Pd1": {"Vzz_1e21_V_per_m2": 5.19, "asymmetry": 0.28, "isotope": "105Pd", "quadrupole_coupling_size_MHz": 82.8, "highest_NQR_line_MHz": 24.5}, "Pd2": {"Vzz_1e21_V_per_m2": 1.09, "asymmetry": 0.78, "isotope": "105Pd", "quadrupole_coupling_size_MHz": 17.3, "highest_NQR_line_MHz": 4.75}, "Ga1": {"Vzz_1e21_V_per_m2": 3.56, "asymmetry": 0.27, "Vzz_axis": "at 74° to its shortest bond (to Ga)", "isotope": "69Ga", "quadrupole_coupling_size_MHz": 14.7, "highest_NQR_line_MHz": 7.45}, "Ga2": {"Vzz_1e21_V_per_m2": 3.45, "asymmetry": 0.65, "Vzz_axis": "at 31° to its shortest bond (to Ga)", "isotope": "69Ga", "quadrupole_coupling_size_MHz": 14.3, "highest_NQR_line_MHz": 7.61}}}, "structure": {"cell": {"a": 4.195, "b": 9.809, "c": 12.266}, "sites": [["Y", "2a", 0, 0, 0], ["Y", "4i", 0, 0, 0.3171], ["Pd", "2d", 0.5, 0, 0.5], ["Pd", "4h", 0, 0.2133, 0.5], ["Ga", "8l", 0, 0.2808, 0.129], ["Ga", "8l", 0, 0.3712, 0.3344]], "relaxed_in": "r²SCAN", "starting_structure": "a calculated one from the Alexandria database"}, "ground_state": {"method": "r²SCAN", "program": "our DFT code", "energy_above_hull_meV_per_atom": 0, "magnetic_order": "none"}, "notes_on_the_results": {"notes": ["By Löwdin's projections, Ga1's p orbital along the axis of Vzz holds 0.70 electrons, and the two across it 0.79 each on average; Ga2's p orbital along the axis of Vzz holds 0.72 electrons, and the two across it 0.81 each on average. These counts move charge from anions to cations, so they compare only between sites with like neighbours, and to about 0.03 electron. In our tests an imbalance of under 0.2 electron followed the gradient poorly.", "The gradient at Pd1 and Pd2 is what is left of large parts that cancel. In our repeats of gradients over 0.3 × 10²¹ V/m² that passed our other checks, our DFT code's and VASP's sizes differed by over a quarter at 3 of 36 sites of Pd and 12 of 55 of Pt.", "At Y1, Y2, Pd1 and Pd2, a coarser mesh of k-points may change the gradient by up to a quarter, or by 0.04 × 10²¹ V/m² where it is small.", "Where the asymmetry is near 1, Vzz's sign and axis say little."]}, "run_times": {"this_property": ["Our DFT code, r²SCAN single point with electric field gradients, 2 runs (14 atoms): 14 s (375 k-points) and 22 s (768 k-points) on 16 vCPUs (AMD EPYC).", "Our DFT code, r²SCAN single point (14 atoms, 375 k-points): 20 s on 16 vCPUs (AMD EPYC).", "Together these used 15 vCPU-minutes."]}}